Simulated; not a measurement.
{"formula": "BaTa6O16", "space_group": "Amm2", "property": "orbital make-up of the electronic states", "method": {"name": "r²SCAN, with Löwdin's projections of the states", "program": "our DFT code", "known_error": "In our tests on 61 crystals, our DFT code and VASP agreed within 0.05 eV on a centre and 1 point on a share nine times in ten, but another choice of orbitals often changes a share by 10 to 60% of itself, and typically moves a centre by 0.1 eV, or by 0.3 for an early metal's d and 0.7 for a metal's p."}, "notes": ["Our DFT code projects the states on free atoms' orbitals, made orthogonal by Löwdin's method, and our own script averages over energy, so counts and shares are approximate.", "A shell's centre is the mean energy of the middle 80% of its filled states, over all its element's atoms, and its marks are the means around their 10% and 90% points. Its count includes its share of the bonds, so a formally empty shell has one too.", "What a shell has below the lowest energy that is counted, as in the 2s bands of N, O and F, is left out, so its count can be short.", "Energies are from the valence-band top, and states are counted down to −12 eV, or −17 for Ba 5p. A shell may have gaps between its marks, so its centre is a mean and needn't be a level. Weight in a distant band can pull a mark far out, and the centre too.", "The shares of the highest filled and the lowest empty state are means over any states that are degenerate with them. Those within 0.3 eV can differ, since a flatter band nearby can outweigh that state.", "The rest of the states lies in shells that aren't named, such as most elements' outer s, or in no orbital, as between the atoms. Most metals' empty p shells aren't projected on, so their neighbours' counts and shares take in part of that weight.", "The empty d shell of Ba is projected on for the shares, and not for the counts.", "The d shell of Ba is wide enough to take in part of the neighbours' states, so its weight in the filled states can be too high.", "These states are calculated without spin–orbit coupling, which would split Ba 5p and Ta 5d.", "The remaining notes are on the crystal's structure and ground state.", "The gap in r²SCAN is typically 20 to 30% too narrow, by our tests."], "structure": {"cell": {"a": 3.882, "b": 10.283, "c": 15.124}, "sites": [["Ba", "2a", 0, 0, -0.0001], ["Ta", "2b", 0.5, 0, 0.1943], ["Ta", "2b", 0.5, 0, 0.4074], ["Ta", "4e", 0.5, 0.1852, 0.5848], ["Ta", "4e", 0.5, 0.1858, 0.8334], ["O", "2a", 0, 0, 0.1856], ["O", "2a", 0, 0, 0.4032], ["O", "2b", 0.5, 0, 0.5427], ["O", "2b", 0.5, 0, 0.8777], ["O", "4d", 0, 0.1763, 0.8516], ["O", "4d", 0, 0.1908, 0.5812], ["O", "4e", 0.5, 0.1225, 0.2944], ["O", "4e", 0.5, 0.1269, 0.0951], ["O", "4e", 0.5, 0.1504, 0.7112], ["O", "4e", 0.5, 0.1983, 0.4473]], "relaxed_in": "r²SCAN", "starting_structure": "a calculated one from the Materials Project"}, "values": {"filled_shells": {"Ba 5p": {"electrons_per_atom": 5.9, "centre_eV": -10.74, "lower_mark_eV": -11.0, "upper_mark_eV": -8.9}, "Ta 5d": {"electrons_per_atom": 2.3, "centre_eV": -4.19, "lower_mark_eV": -5.9, "upper_mark_eV": -2.1}, "O 2p": {"electrons_per_atom": 4.9, "centre_eV": -2.84, "lower_mark_eV": -5.4, "upper_mark_eV": -0.9}}, "shares_within_0.3_eV_of_the_valence_band_top_percent": {"O 2p": 99, "Ta 5d": 1, "the rest": 1}, "shares_within_0.3_eV_of_the_conduction_band_bottom_percent": {"Ta 5d": 94, "O 2p": 5, "the rest": 1}, "shares_of_the_highest_filled_state_percent": {"O 2p": 99, "the rest": 1}, "shares_of_the_lowest_empty_state_percent": {"Ta 5d": 96, "O 2p": 3, "Ba 5d": 1, "the rest": 1}}, "ground_state": {"method": "r²SCAN", "program": "our DFT code", "energy_above_hull_meV_per_atom": 7, "magnetic_order": "none"}, "notes_on_the_results": {"notes": ["The highest energy at which Ba 5p holds most of the states is −10.50 eV, and the next band begins 3.95 eV above that."]}, "run_times": {"this_property": ["Our DFT code, r²SCAN single point with density of states, 2 runs (23 atoms, 63 k-points, 686-point k-mesh for the density of states): 97 s to 1.7 min each on 16 vCPUs.", "Of these, the runs added for the analysis of the shells used 27 vCPU-minutes.", "Of these, the runs added for the analysis of the band edges used 26 vCPU-minutes."]}}